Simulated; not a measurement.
{"material": "I4/mmm Hf₃Te₂(001) on Fm-3m VN(100)", "family": "joints between two conductors", "design": {"substrate": "VN", "film": "Hf3Te2", "fit": 1}, "method": "One abrupt interface between two stoichiometric slabs in vacuum, at 0 K, with the film strained to the substrate. Indices are on the axes of each space group's standard setting. Each crystal was relaxed beforehand in r²SCAN+rVV10 in VASP. The learned potential PET-MAD ranked its faces and endings, and with D3 chose the arrangement, and but for magnetic metals and some other magnets set the film's thinning and inner displacements and each slab's far face, which DFT holds as they are. r²SCAN+rVV10 in our DFT code (PAW, 480 eV, dipole correction) relaxed up to 6 Å on each side of the interface, and the same atoms of each slab alone, for up to three pairs of endings. The values are those of the pair with the highest work of separation less the cost of its two cuts, which is the potential's less what the bare slabs gain in DFT.", "check_against_measurements": {"summary": "The works were compared with published values for 30 pairs. The 6 pairs of solid elements, whose values rest on estimated surface energies, were 0.27 J/m² off (root mean square), but the 24 of a metal on a carbide, nitride or boride, mostly measured as liquid drops and then raised by 28% (the median by which the solid metals' calculated surface energies exceed their liquids' measured surface tensions), were 1.3 J/m² too high on average, and their differences hardly beat predicting none (1.15 against 1.26 J/m²). The work functions of 41 faces, nearly all of elements, were 0.31 eV off, and 0.11 eV too low on average. Works between other compounds, and the distance, are unchecked. About a fifth of the library was added after this comparison: most of its magnets, ordered alloys and semimetals, every crystal of over 24 atoms, and those with Pr, Nd or a noble gas.", "properties": {"work of separation": {"bar": "missed, with an error in a change of 1.18 J/m², against a bar of 0.45 and 1.44 for predicting no change", "least_change_taken_as_resolved": "1.45 J/m²"}, "contact potential": {"bar": "missed, with an error in a change of 0.41 eV, against a bar of 0.30 and 0.82 for predicting no change", "least_change_taken_as_resolved": "0.45 eV"}}}, "warnings": ["VN is taken to have no magnetic order, and so has no spin here, whether or not r²SCAN would give it a moment.", "Nothing tests how far the two crystals would react in time, or whether this interface could be grown. Other faces, endings or oxygen contents can give very different values."], "substrate": {"formula": "VN", "space_group": "Fm-3m", "lattice_lengths_A": [4.099, 4.099, 4.099], "face": "(100)", "cells_in_the_ending": 1, "outer_planes_before_relaxing": "VN, VN at 2.0 Å", "on_the_relaxed_bare_face": "each element's outermost atom lies at a depth of 0.0 Å for N and 0.3 Å for V", "bare_work_function_eV": 3.68}, "film": {"formula": "Hf3Te2", "space_group": "I4/mmm", "lattice_lengths_A": [3.68, 3.68, 18.276], "face": "(001)", "cells_in_the_ending": 1, "outer_planes_before_relaxing": "Te, Hf at 1.3 Å", "on_the_relaxed_bare_face": "each element's outermost atom lies at a depth of 0.0 Å for Te and 1.3 Å for Hf", "note": "The lattice lengths are the unstrained crystal's, and the bare levels the strained film's.", "bare_work_function_eV": 4.09}, "fit": "5 cells of Hf₃Te₂(001) on 8 of VN(100), with [120] along [001], in 67.2 Å² and 146 atoms; the film is strained by −0.4% and −0.4% in the plane and +0.4% along its normal", "values": {"work_of_separation_J_per_m2": 0.54, "shortest_distance_across_A": 3.25, "contact_potential_eV": 0.41}, "standard_errors": {}, "definitions": {"work_of_separation_J_per_m2": "The energy to part the interface into two relaxed slabs, with the film still strained.", "shortest_distance_across_A": "The shortest distance between an atom of the substrate and one of the film.", "contact_potential_eV": "The film's work function less the substrate's, on the bare faces that join."}, "search": ["the learned potential PET-MAD, with D3's dispersion, relaxed 32 placings, and has a work of separation of 0.82 J/m² for this one", "VN ends, before relaxing and in one cell of its face, in VN, VN at 2.0 Å", "Hf₃Te₂ ends, before relaxing and in one cell of its face, in Te, Hf at 1.3 Å"], "other_endings": [], "bonding": "shortest distance across 3.25 Å (Te–V, the film's atom first); contacts within 1.17 times their covalent radii and 0.7 Å of both atoms' shortest: Te–V 3.0 per nm² at 3.25–3.29 Å", "structure": {"cell_A": [[5.797, 5.797, 0.0], [-5.797, 5.797, 0.0], [0.0, 0.0, 43.2]], "symbols": "V N V N V N V N V N V N V N V N V N V N V N V N V N V N V N V N V N V N V N V N V N V N V N V N V N V N V N V N V N V N V N V N V N V N V N V N V N V N V N V N V N V N V N V N V N V N V N V N Te Hf Hf Hf Te Te Hf Hf Hf Te Te Hf Hf Hf Te Te Hf Hf Hf Te Te Hf Hf Hf Te Te Hf Hf Hf Te Te Hf Hf Hf Te Te Hf Hf Hf Te Te Hf Hf Hf Te Te Hf Hf Hf Te", "substrate_atoms": 96, "positions_from_the_learned_potential_A": [[-1.45, 4.35, 7.62], [-2.89, 5.8, 7.37], [2.9, 8.69, 9.42], [-1.45, 4.35, 9.53], [-1.45, 4.35, 11.57], [-2.9, 2.9, 11.57], [-2.92, 3.1, 13.5], [-1.35, 4.32, 13.61], [-1.45, 4.2, 15.71], [2.81, 8.71, 15.61], [-2.8, 2.89, 17.54], [-1.42, 4.35, 17.71], [-1.45, 7.25, 7.62], [-2.89, 8.7, 7.37], [-2.9, 5.79, 9.42], [-1.45, 7.24, 9.53], [-1.45, 7.25, 11.57], [-2.9, 5.8, 11.57], [-2.88, 5.62, 13.5], [-1.44, 7.15, 13.61], [-1.61, 7.22, 15.72], [-2.9, 5.71, 15.63], [-2.93, 5.87, 17.61], [-1.41, 7.22, 17.72], [1.45, 1.45, 7.62], [0.0, 2.9, 7.37], [0.0, 11.59, 9.42], [-4.34, 7.24, 9.53], [1.45, 1.45, 11.57], [0.0, 0.0, 11.57], [0.0, 0.19, 13.5], [-4.23, 7.23, 13.62], [-4.2, 7.24, 15.76], [0.02, 0.1, 15.63], [0.05, 11.54, 17.62], [1.46, 1.48, 17.79], [1.45, 4.35, 7.62], [0.0, 5.8, 7.37], [0.0, 2.9, 9.42], [1.45, 4.35, 9.53], [1.45, 4.35, 11.57], [0.0, 2.9, 11.57], [0.04, 2.71, 13.5], [1.48, 4.25, 13.56], [1.47, 4.49, 15.59], [0.09, 2.9, 15.61], [-0.08, 2.87, 17.54], [1.49, 4.35, 17.62], [1.45, 7.25, 7.62], [0.0, 8.7, 7.37], [0.0, 5.79, 9.42], [1.45, 7.24, 9.53], [1.45, 7.25, 11.57], [0.0, 5.8, 11.57], [0.17, 5.79, 13.6], [1.44, 7.35, 13.57], [1.46, 7.12, 15.6], [-0.08, 5.79, 15.61], [0.12, 5.77, 17.49], [1.43, 7.26, 17.63], [-4.35, 4.35, 7.62], [-5.79, 5.8, 7.37], [0.0, 8.69, 9.42], [-4.34, 4.35, 9.53], [1.45, 10.15, 11.57], [-0.0, 8.7, 11.57], [-0.17, 8.72, 13.52], [1.35, 10.17, 13.62], [1.32, 10.17, 15.76], [-0.01, 8.62, 15.61], [-0.06, 8.79, 17.55], [1.46, 10.12, 17.78], [4.35, 4.35, 7.62], [2.9, 5.8, 7.37], [-2.9, 8.69, 9.42], [-1.45, 10.14, 9.53], [-1.45, 10.15, 11.57], [2.9, 2.9, 11.57], [-2.7, 8.69, 13.51], [4.35, 4.45, 13.61], [-1.26, 10.18, 15.73], [2.93, 2.98, 15.61], [-2.84, 8.61, 17.54], [4.33, 4.38, 17.73], [-1.45, 1.45, 7.62], [-2.89, 2.9, 7.37], [2.9, 5.79, 9.42], [-1.45, 1.45, 9.53], [-1.45, 1.45, 11.57], [2.9, 5.8, 11.57], [2.75, 5.82, 13.61], [4.27, 7.29, 13.61], [-1.45, 1.59, 15.73], [3.0, 5.81, 15.62], [2.83, 5.86, 17.5], [4.35, 7.24, 17.75], [3.24, 5.16, 35.83], [2.08, 7.48, 34.5], [3.24, 5.16, 32.81], [2.08, 7.48, 31.11], [3.24, 5.17, 29.79], [2.08, 7.48, 26.69], [3.24, 5.17, 25.37], [2.1, 7.49, 23.67], [3.23, 5.16, 22.0], [-1.39, 8.64, 20.66], [0.92, 9.8, 35.83], [-0.24, 0.52, 34.5], [0.92, 9.8, 32.81], [-0.24, 0.53, 31.11], [0.92, 9.8, 29.79], [-0.24, 0.53, 26.69], [0.92, 9.8, 25.37], [-0.24, 0.52, 23.67], [0.93, 9.8, 22.0], [2.1, 7.48, 20.66], [-3.71, 7.48, 35.83], [0.92, 4.0, 34.5], [-3.71, 7.48, 32.81], [0.92, 4.01, 31.11], [-3.72, 7.48, 29.79], [0.92, 4.01, 26.69], [-3.72, 7.48, 25.37], [0.91, 4.0, 23.67], [-3.72, 7.49, 21.99], [-2.56, 5.19, 20.63], [-0.23, 6.32, 35.83], [-1.4, 8.64, 34.5], [-0.24, 6.32, 32.81], [-1.4, 8.64, 31.11], [-0.24, 6.33, 29.79], [-1.4, 8.64, 26.69], [-0.24, 6.33, 25.37], [-1.4, 8.64, 23.68], [-0.23, 6.32, 22.0], [0.91, 4.0, 20.65], [-1.39, 2.84, 35.83], [-2.56, 5.16, 34.5], [-1.4, 2.84, 32.81], [-2.56, 5.17, 31.11], [-1.4, 2.85, 29.79], [-2.56, 5.17, 26.69], [-1.4, 2.85, 25.37], [-2.56, 5.17, 23.67], [-1.4, 2.85, 21.97], [-0.24, 0.5, 20.64]], "relaxed_positions_A": [[-1.45, 4.35, 7.62], [-2.89, 5.8, 7.37], [2.9, 8.69, 9.42], [-1.45, 4.35, 9.53], [-1.45, 4.35, 11.57], [-2.9, 2.9, 11.57], [-2.9, 3.1, 13.54], [-1.34, 4.31, 13.62], [-1.51, 4.28, 15.7], [2.85, 8.64, 15.61], [-2.83, 2.88, 17.53], [-1.42, 4.33, 17.79], [-1.45, 7.25, 7.62], [-2.89, 8.7, 7.37], [-2.9, 5.79, 9.42], [-1.45, 7.24, 9.53], [-1.45, 7.25, 11.57], [-2.9, 5.8, 11.57], [-2.87, 5.6, 13.54], [-1.47, 7.17, 13.64], [-1.48, 7.35, 15.74], [-2.87, 5.82, 15.64], [-2.83, 5.83, 17.58], [-1.44, 7.23, 17.85], [1.45, 1.45, 7.62], [0.0, 2.9, 7.37], [0.0, 11.59, 9.42], [-4.34, 7.24, 9.53], [1.45, 1.45, 11.57], [0.0, 0.0, 11.57], [-0.01, 0.23, 13.53], [-4.21, 7.23, 13.6], [-4.36, 7.21, 15.64], [-0.01, -0.01, 15.63], [-0.07, 11.67, 17.56], [1.46, 1.46, 17.74], [1.45, 4.35, 7.62], [0.0, 5.8, 7.37], [0.0, 2.9, 9.42], [1.45, 4.35, 9.53], [1.45, 4.35, 11.57], [0.0, 2.9, 11.57], [0.02, 2.68, 13.52], [1.45, 4.31, 13.55], [1.45, 4.54, 15.55], [0.04, 2.94, 15.6], [-0.05, 2.82, 17.52], [1.46, 4.36, 17.58], [1.45, 7.25, 7.62], [0.0, 8.7, 7.37], [0.0, 5.79, 9.42], [1.45, 7.24, 9.53], [1.45, 7.25, 11.57], [0.0, 5.8, 11.57], [0.01, 5.81, 13.58], [1.44, 7.28, 13.55], [1.44, 7.06, 15.54], [-0.12, 5.8, 15.65], [-0.06, 5.82, 17.53], [1.44, 7.22, 17.64], [-4.35, 4.35, 7.62], [-5.79, 5.8, 7.37], [0.0, 8.69, 9.42], [-4.34, 4.35, 9.53], [1.45, 10.15, 11.57], [0.0, 8.7, 11.57], [-0.16, 8.71, 13.52], [1.33, 10.17, 13.57], [1.51, 10.17, 15.58], [0.06, 8.66, 15.6], [-0.08, 8.66, 17.52], [1.45, 10.13, 17.64], [4.35, 4.35, 7.62], [2.9, 5.8, 7.37], [-2.9, 8.69, 9.42], [-1.45, 10.14, 9.53], [-1.45, 10.15, 11.57], [2.9, 2.9, 11.57], [-2.74, 8.71, 13.52], [4.39, 4.44, 13.62], [-1.41, 10.04, 15.7], [2.84, 2.94, 15.61], [-2.83, 8.64, 17.52], [4.35, 4.35, 17.78], [-1.45, 1.45, 7.62], [-2.89, 2.9, 7.37], [2.9, 5.79, 9.42], [-1.45, 1.45, 9.53], [-1.45, 1.45, 11.57], [2.9, 5.8, 11.57], [2.89, 5.76, 13.57], [4.24, 7.28, 13.64], [-1.42, 1.53, 15.74], [3.01, 5.8, 15.64], [2.96, 5.82, 17.52], [4.32, 7.25, 17.85], [3.24, 5.32, 36.0], [2.08, 7.63, 34.67], [3.24, 5.32, 32.98], [2.08, 7.64, 31.28], [3.24, 5.32, 29.96], [2.08, 7.64, 26.86], [3.24, 5.32, 25.54], [2.09, 7.64, 23.83], [3.24, 5.32, 22.14], [-1.4, 8.8, 20.81], [0.92, 9.95, 36.0], [-0.24, 0.68, 34.67], [0.92, 9.96, 32.98], [-0.24, 0.68, 31.28], [0.92, 9.96, 29.96], [-0.24, 0.68, 26.86], [0.92, 9.96, 25.54], [-0.24, 0.68, 23.84], [0.93, 9.96, 22.15], [2.1, 7.64, 20.8], [-3.71, 7.63, 36.0], [0.92, 4.16, 34.67], [-3.71, 7.64, 32.98], [0.92, 4.16, 31.28], [-3.72, 7.64, 29.96], [0.92, 4.16, 26.86], [-3.72, 7.64, 25.54], [0.91, 4.16, 23.83], [-3.72, 7.64, 22.15], [-2.57, 5.34, 20.78], [-0.24, 6.47, 36.0], [-1.4, 8.79, 34.67], [-0.24, 6.48, 32.98], [-1.4, 8.8, 31.28], [-0.24, 6.48, 29.96], [-1.4, 8.8, 26.86], [-0.24, 6.48, 25.54], [-1.4, 8.8, 23.84], [-0.24, 6.48, 22.14], [0.91, 4.16, 20.8], [-1.39, 3.0, 36.0], [-2.56, 5.32, 34.67], [-1.4, 3.0, 32.98], [-2.56, 5.32, 31.28], [-1.4, 3.0, 29.96], [-2.56, 5.32, 26.86], [-1.4, 3.0, 25.54], [-2.56, 5.32, 23.83], [-1.4, 3.0, 22.14], [-0.23, 0.66, 20.79]], "largest_force_eV_per_A": 0.074}, "run_times": ["structure search with the learned potential PET-MAD and D3 (146 atoms): 287 s on 16 vCPUs (AMD EPYC).", "r²SCAN+rVV10 relaxation of a slab in our DFT code, 5 runs (50 to 146 atoms): 50 to 1,767 s each on 16 vCPUs (AMD EPYC, Intel Xeon).", "r²SCAN+rVV10 single point of a slab in our DFT code, 3 runs (50 to 146 atoms): 66 to 820 s each on 16 vCPUs (AMD EPYC, Intel Xeon)."]}